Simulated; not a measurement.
{"formula": "PrAlO3", "space_group": "R-3c", "property": "Bader charges", "method": {"name": "r²SCAN, with Bader's analysis of the density", "program": "our DFT code", "known_error": "In our tests on ten compounds of lanthanides with 4f in the core, our DFT code's charge on the lanthanide was 0.03 to 0.08 e higher than VASP's, and no other element's differed by more."}, "notes": ["A Bader charge is not an oxidation state: in a salt it's usually smaller, and in an alloy it also counts how the atoms share the space.", "Our own script averages the atoms' charges, and gives any maximum of the density on a bond between two like atoms of a non-metal or metalloid to those atoms.", "The remaining notes are on the crystal's structure and ground state.", "Pr is calculated as trivalent, with its 4f electrons held in the core, so their moment and levels are left out. Its PAW file is pslibrary's, regenerated with an added f projector that was set by agreement with VASP.", "Pr's filled 4f level can really lie above the anions' bands, and narrow the gap greatly.", "The gap in r²SCAN is usually too narrow, unless a real 4f level lies inside it."], "values": {"mean_charges_e": {"Pr": 2.21, "Al": 2.59, "O": -1.6}, "mean_basin_volumes_Å3": {"Pr": 15.6, "Al": 3.1, "O": 11.7}}, "structure": {"cell": {"a": 5.353, "c": 12.995}, "sites": [["Pr", "6a", 0, 0, 0.25], ["Al", "6b", 0, 0, 0], ["O", "18e", 0.4585, 0, 0.25]], "relaxed_in": "r²SCAN", "starting_structure": "a calculated one from the Materials Project"}, "ground_state": {"method": "r²SCAN", "program": "our DFT code", "energy_above_hull_meV_per_atom": 0, "magnetic_order_without_4f_moments": "none"}, "run_times": {"this_property": ["Our DFT code, r²SCAN single point with Bader charges (10 atoms, 7×7×7 k-mesh): 15 s on 4 vCPUs (AMD EPYC)."]}}